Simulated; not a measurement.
{"formula": "MnCrGeO6", "space_group": "P4_2nm", "property": "band gap", "method": {"name": "HSE06, without phonons or spin–orbit coupling", "program": "dft", "known_error": "In our tests on 44 magnetic insulators of 3d metals, HSE06 missed the measured gap, mostly an edge of absorption, by 0.7 eV on average, and was usually too wide."}, "notes": ["Whether the gap is direct is judged in the zone of the magnetic cell, which is twice as large as the crystal's primitive cell and folds its bands.", "The remaining notes are on the crystal's structure and ground state.", "r²SCAN+U can choose the wrong magnetic order, or give one to a crystal that really has none."], "structure": {"cell": {"a": 4.397, "c": 8.702}, "sites": [["Mn", "2a", 0, 0, 0], ["Cr", "2a", 0, 0, 0.332], ["Ge", "2a", 0, 0, 0.6642], ["O", "4c", 0.1956, 0.1956, 0.8307], ["O", "4c", 0.1959, 0.1959, 0.5004], ["O", "4c", 0.1966, 0.1966, 0.1644]], "relaxed_in": "r²SCAN+U (U = 1.7 eV on Mn and 1 eV on Cr)", "starting_structure": "a calculated one from the Alexandria database"}, "values": {"band_gap_eV": 2.17, "gap_type": "indirect", "least_direct_gap_eV": 2.27, "sizes_of_the_largest_moments_within_atomic_spheres_μB": {"Mn": 2.61, "Cr": 1.71}}, "ground_state": {"method": "r²SCAN+U", "program": "dft", "energy_above_hull_meV_per_atom": 21, "band_gap_eV": 0.86, "magnetic_order": "antiferromagnetic"}, "run_times": {"this_property": ["HSE06 single point with band energies (36 atoms, 32 k-points, bands at 6 k-points, spin-polarised): 4.0 min on 16 vCPUs (AMD EPYC)."]}}